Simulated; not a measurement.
{"material": "amorphous Zn₅₁Ga₄₉ oxide", "nominal_atomic_percent": {"Ga": 21.83, "O": 55.46, "Zn": 22.72}, "how_its_cells_were_made": "The learned potential PET-MAD-S 1.6 cooled 6 melts of about 101 atoms (starting temperature 2600 to 3300 K) at 58 to 72 K/ps, with its pressure corrected to DFT's, to 45% of their starting temperature, and then to 300 K in a few ps. VASP, in r²SCAN+rVV10 without spin, then relaxed each glass's atoms and volume at 0 K. Springs kept the hot anions from pairing. So fast a quench leaves more disorder than a real glass has, and the composition may really crystallise or unmix.", "cell": "Number 1 of 6. One cell's values scatter about the glass's.", "atoms_in_the_cell": {"Ga": 22, "O": 56, "Zn": 23}, "structure": {"method": "A learned potential's quench, last relaxed in r²SCAN+rVV10 by our DFT code.", "cubic_cell_side_angstrom": 10.712, "positions_angstrom": {"Ga": [[7.65, 7.96, 9.1], [9.71, 2.98, 0.41], [5.4, 3.79, 4.44], [3.64, 9.28, 4.26], [4.55, 3.49, 1.38], [2.11, 6.71, 3.82], [4.1, 3.96, 8.37], [8.31, 2.62, 5.68], [1.43, 4.79, 1.19], [2.61, 8.37, 7.14], [3.1, 9.66, 10.09], [3.36, 0.88, 7.8], [0.58, 9.05, 4.91], [2.81, 2.82, 5.61], [8.24, 3.73, 2.99], [10.64, 8.68, 8.88], [6.05, 0.01, 8.92], [3.9, 0.39, 1.9], [0.33, 3.72, 3.7], [6.25, 5.62, 10.46], [7.99, 7.01, 1.74], [6.81, 5.37, 7.12]], "O": [[6.73, 7.56, 3.0], [2.99, 0.12, 3.46], [5.91, 3.93, 8.0], [7.16, 9.45, 8.05], [10.53, 0.47, 2.23], [3.31, 5.33, 9.33], [8.86, 3.77, 9.64], [3.54, 2.29, 8.99], [7.04, 3.05, 4.2], [6.67, 6.4, 8.85], [9.35, 7.35, 8.95], [5.13, 0.58, 7.43], [9.64, 7.77, 2.05], [5.61, 3.94, 10.66], [7.56, 8.45, 0.25], [2.13, 6.75, 5.74], [10.68, 3.85, 1.84], [0.59, 5.47, 4.08], [10.62, 9.34, 10.65], [1.3, 7.64, 8.2], [7.92, 5.65, 0.56], [8.23, 2.69, 1.49], [2.65, 0.41, 0.48], [2.58, 10.02, 8.38], [7.0, 1.17, 9.94], [1.75, 2.7, 4.11], [4.93, 9.72, 9.96], [4.89, 9.58, 2.15], [3.87, 7.46, 3.93], [2.75, 3.48, 1.02], [4.94, 4.57, 2.83], [7.25, 7.09, 6.38], [2.11, 1.5, 6.65], [0.31, 2.02, 10.28], [0.32, 4.89, 7.53], [9.51, 2.79, 4.14], [3.28, 4.23, 6.69], [5.09, 1.76, 1.73], [7.67, 0.78, 5.5], [5.38, 9.66, 4.99], [8.36, 5.54, 3.31], [1.25, 8.32, 3.31], [9.47, 1.91, 7.03], [0.6, 5.63, 10.51], [7.79, 10.57, 2.41], [10.11, 7.75, 5.4], [2.48, 8.23, 0.25], [4.51, 2.31, 5.03], [8.21, 4.26, 6.57], [5.62, 5.31, 5.45], [2.37, 6.11, 2.01], [5.15, 6.75, 0.72], [10.22, 9.99, 7.67], [10.62, 0.05, 4.89], [2.3, 9.42, 5.64], [4.3, 7.69, 7.21]], "Zn": [[0.89, 8.09, 1.36], [9.08, 9.57, 1.26], [6.93, 1.22, 1.22], [5.68, 8.67, 0.68], [0.35, 0.79, 6.75], [9.91, 6.8, 3.73], [1.22, 0.83, 3.55], [6.96, 3.03, 9.41], [8.56, 10.62, 7.02], [9.45, 5.7, 9.99], [9.7, 3.64, 7.86], [7.16, 6.46, 4.61], [4.93, 6.54, 2.66], [0.28, 6.29, 6.32], [2.21, 2.3, 10.32], [6.47, 9.51, 3.35], [5.7, 0.84, 5.54], [3.31, 6.55, 0.09], [5.91, 8.49, 6.57], [1.52, 5.68, 8.74], [9.13, 0.65, 3.66], [0.58, 0.35, 0.5], [3.91, 6.07, 6.13]]}}, "density": {"method": "The volume that VASP's r²SCAN+rVV10 gave after the learned potential's quench.", "known_error": "It was 4% from the measured density (root mean square) in 45 oxide glasses and dense films.", "g_per_cm3": 5.31}, "thermal_conductivity": {"method": "Calculated by the harmonic theory of Allen and Feldman, in r²SCAN+rVV10 without spin, by our plane-wave PAW DFT code. That relaxed the cell's atoms again at its volume, to 0.003 eV/Å, and found its force constants by perturbation theory, at 500 eV and Γ. They were interpolated to 4×4×4 wavevectors, with the long-ranged forces of the Born charges. A mode's diffusivity sums its couplings to the others by the heat flux, and we gave that sum's delta function a Gaussian's standard deviation of 0.97 meV, which is four spacings of the lower half of the modes. The modes have Bose–Einstein statistics, and the structure is frozen at every temperature. Anharmonicity, the long free paths of sound waves, any electrons' heat and a film's interfaces are left out.", "known_error": "It usually reads low, and it failed its check on films. For about 55 bulk oxide glasses at room temperature, it gave a median 0.8 of the measured value, and 0.65 to 1.1 for eight in ten. About a quarter of those were measured as diffusivities, which we multiplied by our own heat capacities. For 19 oxide and nitride films the median was 0.8 too, but that range was 0.5 to 1.6, and it predicted the changes between one laboratory's films no better than assuming none. In–Zn and In–Ga–Zn oxides read 0.45 to 0.75, and no oxide of Hf or Zr could be checked. Other temperatures are nearly unchecked, and the cold values can be much lower still, as Si₃N₄'s was at 100 K.", "at_300_k_w_per_m_k": 0.798, "along_x_y_and_z_at_300_k_w_per_m_k": [0.842, 0.776, 0.775], "by_temperature_w_per_m_k": {"100 K": 0.482, "150 K": 0.614, "200 K": 0.699, "250 K": 0.757, "300 K": 0.798, "400 K": 0.848, "500 K": 0.875, "600 K": 0.891}}, "dielectric_response": {"method": "Perturbation theory in r²SCAN+rVV10 by our DFT code, on a shifted 2×2×2 mesh, with the ions' part from the harmonic modes at Γ. One soft mode can dominate that part in a cell.", "known_error": "These weren't themselves checked against measurements. In 356 oxide cells both constants were a median 2% above those of a method in VASP, whose static constant erred by about 25% against measured oxides. That one was 1.6 to 1.8 times too high for five of nine films with much La or Zr, and only 0.4 to 0.6 of the four highest measured constants, those of Nb₂O₅, SrTa₂O₆, LaLuO₃ and a bismuth borate.", "electronic_dielectric_constant": 3.79, "static_dielectric_constant": 55.0, "mean_born_charges_e": {"Ga": 2.85, "O": -1.98, "Zn": 2.1}}, "run_times": ["r²SCAN+rVV10 relaxation, perturbation theory with a field and Allen–Feldman sums in our DFT code (101 atoms): 597 s on 16 vCPUs (AMD EPYC)."]}